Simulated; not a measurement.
{"formula": "SrMg4Pt2", "space_group": "P4_2/mnm", "property": "optical response and colour of a metal", "method": {"name": "r²SCAN", "program": "dft", "known_error": "In our tests on 21 metals, its reflectance near 633 nm missed the measured one by 4 percentage points in the median, but by 19 to 28 in copper, TiN and AuAl₂, and in an earlier test by 38 in VN."}, "notes": ["The spectrum is that of independent particles, without local fields or spin–orbit coupling. The free electrons' damping isn't calculated, but taken as 0.1 eV. The transitions between bands are smeared by 0.1 eV, and their lifetimes, which would smooth peaks and dips, are left out.", "A reflectance is a flat surface's at normal incidence, and the colour is that of its mirror reflection in daylight. They and ε are means over polarisations. The film is free-standing and has that mean ε, and the sunlight is AM1.5G. The sphere is far smaller than the wavelength, and a value for a range is a mean over photon energy.", "The lowest plasmon is taken as the first energy at which ε₁ rises through zero with an ε₂ under 2, or under 5 if that zero is sharp. The strongest peak of energy loss can lie far higher."], "values": {"unscreened_plasma_energy_of_free_electrons_eV": 4.82, "least_unscreened_plasma_energy_over_polarisations_eV": 4.61, "polarisation_of_plasmon_and_onset": "along c", "lowest_plasmon_eV": 6.9, "interband_onset_eV": null, "reflectance_percent": {"450 nm": 57, "550 nm": 67, "633 nm": 68, "650 nm": 69}, "permittivity_at_633_nm": {"ε1": -12, "ε2": 15}, "interband_ε2": {"0.5 eV": 33, "0.75 eV": 23, "1 eV": 42, "1.25 eV": 38, "1.5 eV": 26, "2 eV": 14, "3 eV": 7.1, "5 eV": 3.0}, "plasmonic_quality_−ε1/ε2_at_633_nm": 0.78, "colour_CIELAB": {"L*": 86, "a*": -3, "b*": 8, "C*": 9}, "sunlight_absorbed_by_an_opaque_piece_percent": 32, "daylight_through_a_10_nm_film_percent": 31, "width_of_hyperbolic_range_eV": 0.0, "absorption_of_a_small_sphere_in_water_um2_per_um3": {"400 to 700 nm": 25, "700 to 1350 nm": 4.1}, "mean_interband_ε2_from_800_to_2500_nm": 33}, "structure": {"cell": {"a": 8.286, "c": 4.35}, "sites": [["Sr", "2a", 0, 0, 0], ["Mg", "8i", 0.165, 0.5878, 0], ["Pt", "4f", 0.2746, 0.2746, 0]], "relaxed_in": "r²SCAN", "starting_structure": "a calculated one from the Alexandria database"}, "ground_state": {"method": "r²SCAN", "program": "dft", "energy_above_hull_meV_per_atom": 9, "magnetic_order": "none"}, "notes_on_the_results": {"notes": ["The free electrons' plasma energy is 4.82 eV (4.6 across c and 5.2 along c). The plasmon is given for light polarised along c, where the crystal conducts best. That polarisation's ε₁ first rises through zero at 0.84 eV, but with an ε₂ of 27 that is too damped to count as a plasmon. The lowest zero that is sharp, or has little loss, is the plasmon at 6.90 eV. By axis, the lowest plasmons are: none under 8 eV (a zero at 0.94 eV is too damped) across c and 6.90 eV (a zero at 0.84 eV is too damped) along c.", "Up to 8 eV, the mean ε₂ of the transitions between bands has a local peak of 52 at 1.1 eV. For light polarised along c, the ε₂ of the transitions between bands is already over 1 at 0.3 eV, the lowest energy that is looked at, so no onset is given. A clear window, in which it stays under 1 just above the plasmon, is looked for only where the plasmon lies under 5 eV.", "At 633 nm, depending on the polarisation, it reflects 66% across c and 73% along c, a contrast of 7 points.", "The absorption of a small sphere of it in water has no strong, clear peak between 0.5 and 5 eV, but rises to 158 μm² per μm³ by 5 eV. The sphere's plasmon needs ε₁ near −3.5 and a small ε₂.", "From 6.90 eV to 7.15 eV, ε₁ is negative for one polarisation and positive for another, and that is the widest of several such stretches. But to count as hyperbolic it has to be larger in size than ε₂ in both, and no such range is 0.05 eV wide. Within that stretch it comes nearest at 7.00 eV, where ε is −0.70 + 2.1i across c and 0.10 + 2.1i along c."]}, "run_times": {"this_property": ["r²SCAN single point with independent-particle optics (14 atoms, 192 k-points, 96-point k-mesh for the optics, 204 bands, k·p interpolation between the k-points): 2.4 min on 4 vCPUs (AMD EPYC)."]}}